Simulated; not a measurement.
{"formula": "Sr2Sb2O2Se3", "space_group": "C2/m", "property": "Seebeck coefficient against doping and temperature", "of": {"carriers": "electrons"}, "method": {"name": "Boltzmann equation at a constant relaxation time, on r²SCAN's bands with spin–orbit coupling", "program": "The DFT code and BoltzTraP2 26.3.1", "known_error": "In our tests on 18 doped crystals with gaps under 1 eV in r²SCAN, it missed 76 measured coefficients by 24 μV/K in the median, and nine in ten by under 100."}, "notes": ["BoltzTraP2 interpolated the bands from 512 k-points that symmetry leaves distinct, and misses further points near the edges by about 1 meV.", "Each mass is that of one parabolic band with as many electrons and the same conductivity or Seebeck coefficient. Those are of the electrons alone, and count the undoped crystal's own among them.", "While one sign of carrier conducts, the coefficient depends on how the relaxation time changes with energy, and not on its length. The second set of values has scattering in proportion to the density of states, which in doped crystals missed measurements by more, nearly always falling short, and sometimes had the wrong sign.", "The highest power factor is sought among the dopings of 10¹⁷ to 10²¹ per cm³ that give the coefficient the carriers' own sign, and leave the Fermi level within 0.5 eV of the gap.", "Doping only moves the Fermi level in the static crystal's bands, which is crude at 10²¹ per cm³. Phonon drag and polarons are left out, and whether the crystal can be so doped or so heated isn't calculated.", "The remaining notes are on the crystal's structure and ground state.", "A measured crystal that otherwise matches it is reported with a distortion to a lower symmetry, which the calculated one lacks."], "caution": "Some of these results are doubtful; see the notes after them.", "values": {"net_doping_per_cm3": [1e+18, 1e+19, 1e+20, 1e+21], "seebeck_coefficient_microvolt_per_K": {"300 K": [-475, -284, -130, -39], "600 K": [-595, -398, -214, -80], "900 K": [-518, -462, -272, -112]}, "seebeck_coefficient_with_scattering_by_density_of_states_microvolt_per_K": {"300 K": [-384, -196, -67, 4], "600 K": [-499, -304, -130, -17], "900 K": [-304, -367, -183, -41]}, "seebeck_coefficient_by_axis_microvolt_per_K": {"best conducting": {"300 K": [-477, -286, -129, -33], "600 K": [-590, -393, -208, -67], "900 K": [-574, -452, -260, -98]}, "second": {"300 K": [-472, -282, -134, -50], "600 K": [-607, -411, -231, -102], "900 K": [-424, -482, -295, -135]}, "third": {"300 K": [-432, -241, -117, -65], "600 K": [-598, -404, -240, -108], "900 K": [-238, -486, -306, -141]}}, "conductivity_over_relaxation_time_1e18_per_ohm_m_s": {"300 K": [0.081, 0.8, 7.5, 52], "600 K": [0.07, 0.7, 6.7, 48], "900 K": [0.072, 0.59, 5.7, 43]}, "conductivity_over_relaxation_time_by_axis_1e18_per_ohm_m_s": {"best conducting": {"300 K": [0.17, 1.7, 17, 100], "600 K": [0.15, 1.5, 14, 92], "900 K": [0.14, 1.2, 12, 81]}, "second": {"300 K": [0.064, 0.63, 5.8, 50], "600 K": [0.058, 0.57, 5.6, 49], "900 K": [0.07, 0.53, 5.2, 46]}, "third": {"300 K": [0.0045, 0.042, 0.27, 3.2], "600 K": [0.0032, 0.032, 0.29, 3.0], "900 K": [0.0047, 0.03, 0.29, 2.8]}}, "undoped_seebeck_coefficient_microvolt_per_K": {"600 K": -18, "900 K": 22}, "undoped_seebeck_coefficient_with_scattering_by_density_of_states_microvolt_per_K": {"600 K": 343, "900 K": 271}, "undoped_seebeck_coefficient_by_axis_microvolt_per_K": {"best conducting": {"600 K": -403, "900 K": -223}, "second": {"600 K": 350, "900 K": 246}, "third": {"600 K": 596, "900 K": 429}}, "undoped_conductivity_over_relaxation_time_1e18_per_ohm_m_s": {"600 K": 0.0012, "900 K": 0.042}, "undoped_conductivity_over_relaxation_time_by_axis_1e18_per_ohm_m_s": {"best conducting": {"600 K": 0.0018, "900 K": 0.062}, "second": {"600 K": 0.0017, "900 K": 0.058}, "third": {"600 K": 0.00016, "900 K": 0.0057}}, "undoped_carriers_of_each_sign_per_cm3": {"600 K": 8500000000000000.0, "900 K": 3.3e+17}, "fermi_level_above_the_conduction_band_bottom_eV": {"300 K": [-0.07, -0.01, 0.08, 0.28], "600 K": [-0.21, -0.09, 0.04, 0.26], "900 K": [-0.38, -0.21, -0.02, 0.23]}, "conductivity_mass_in_electron_masses": {"300 K": [0.35, 0.35, 0.37, 0.54], "600 K": [0.4, 0.4, 0.42, 0.59], "900 K": [0.47, 0.48, 0.49, 0.65]}, "seebeck_mass_in_electron_masses": {"300 K": [0.86, 0.9, 1.1, 1.3], "600 K": [1.1, 1.1, 1.2, 1.4], "900 K": [1.2, 1.2, 1.3, 1.4]}, "highest_power_factor_over_relaxation_time_1e10_W_per_m_K2_s": {"300 K": 13, "600 K": 37, "900 K": 59}, "doping_at_that_power_factor_per_cm3": {"300 K": 1e+20, "600 K": 3e+20, "900 K": 5e+20}, "seebeck_coefficient_at_that_power_factor_microvolt_per_K": {"300 K": -110, "600 K": -136, "900 K": -154}, "gap_of_these_bands_eV": 0.88}, "structure": {"cell": {"a": 13.393, "b": 4.036, "c": 9.559, "beta": 123.41}, "sites": [["Sr", "4i", 0.1022, 0, 0.3938], ["Sb", "4i", 0.3082, 0, 0.8553], ["O", "4i", 0.3137, 0, 0.6547], ["Se", "2a", 0, 0, 0], ["Se", "4i", 0.3686, 0, 0.2966]], "relaxed_in": "r²SCAN", "starting_structure": "a measured one from the Crystallography Open Database"}, "ground_state": {"method": "r²SCAN", "program": "dft", "energy_above_hull_meV_per_atom": 0, "magnetic_order": "none"}, "notes_on_the_results": {"notes": ["The undoped crystal's own electrons and holes change the coefficient by 10 μV/K or more up to 10¹⁸ per cm³ at 900 K, and the second set's often at heavier doping and lower temperature too. Those values hang on the gap, and on giving electrons and holes the same relaxation time. r²SCAN usually makes a gap too narrow. HSE06 gives these bands a gap of 1.12 eV.", "The bands have a gap of 0.88 eV, against a gap of 0.94 eV without spin–orbit coupling.", "Within 0.3 eV of their bottom, the conduction bands have minima at Γ (one valley) and at a point near k = (0.99, 0.32, 0.01) (2 valleys, 0.13 eV higher). Here k is in the reciprocal axes of the conventional cell. Valleys with a barrier of under 15 meV between them count as one.", "The undoped values hang on the gap, and the coefficient above all on the assumption that electrons and holes have the same relaxation time. At 600 K the two sets disagree even in its sign, so the bands alone don't settle it. At 600 K they hold only for a perfect crystal, since a real one's defects can outnumber so few carriers. At 300 K the gap is too wide for the sums to give them.", "The values without an axis are for grains of all orientations side by side. In so low a symmetry the axes are the conductivity's principal ones, which are found anew at each doping and temperature. It can conduct under 5% as well along the third as it does at best, so the coefficient there is of little use, and a few carriers of the other sign can set it.", "The remaining notes are on the crystal's structure and ground state.", "The crystal's relaxation began in space group P2_1/c with 18 atoms in the primitive cell, and ended within 0.03 Å of the higher symmetry of space group C2/m.", "Without spin–orbit coupling, a narrow gap in r²SCAN of a compound of Sb, Te, Hg or Tl can be too wide as well as too narrow."]}, "run_times": {"this_property": ["r²SCAN+SOC single point with band energies, 3 runs (9 atoms, 108 k-points): from 27 s (bands at 58 k-points) to 57 s (bands at 257 k-points) on 16 vCPUs (AMD EPYC), summing to 2.3 min.", "BoltzTraP2, band interpolation and Boltzmann transport (9 atoms, 4 bands, 512 irreducible k-points): 5 s on 4 vCPUs (AMD EPYC).", "BoltzTraP2, band interpolation and search for valleys (9 atoms, 4 bands, 512 irreducible k-points): 4 s on 4 vCPUs (AMD EPYC).", "Together these used 37 vCPU-minutes."]}}